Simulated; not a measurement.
{"formula": "Ba4In3Si", "space_group": "Pmm2", "property": "orbital make-up of the electronic states", "method": {"name": "r²SCAN, with Löwdin's projections of the states", "program": "our DFT code", "known_error": "In our tests on 61 crystals, our DFT code and VASP agreed within 0.05 eV on a centre and 1 point on a share nine times in ten, but another choice of orbitals often changes a share by 10 to 60% of itself, and typically moves a centre by 0.1 eV, or by 0.3 for an early metal's d and 0.7 for a metal's p."}, "notes": ["Our DFT code projects the states on free atoms' orbitals, made orthogonal by Löwdin's method, and our own script averages over energy, so counts and shares are approximate.", "A shell's centre is the mean energy of the middle 80% of its filled states, over all its element's atoms, and its marks are the means around their 10% and 90% points. Its count includes its share of the bonds, so a formally empty shell has one too.", "Energies are from the Fermi level, and states are counted down to −17 eV. A shell may have gaps between its marks, so its centre is a mean and needn't be a level. Weight in a distant band can pull a mark far out, and the centre too.", "Densities of states are of both spins, and are converged to about 5%, except beside narrow peaks and in dips. Those at the Fermi level are averaged over about 0.1 eV, so beside a steep edge they take in its tail.", "The rest of the states lies in shells that aren't named, such as most elements' outer s, or in no orbital, as between the atoms. Most metals' empty p shells aren't projected on, so their neighbours' counts and shares take in part of that weight.", "The empty d shell of Ba is projected on for the shares, and not for the counts.", "The d shell of Ba is wide enough to take in part of the neighbours' states, so its weight at the Fermi level can be too high.", "These states are calculated without spin–orbit coupling, which would split Ba 5p and In 5p."], "caution": "The crystal's structure or ground state is in some doubt; see the notes after the results.", "structure": {"cell": {"a": 4.762, "b": 5.047, "c": 13.106}, "sites": [["Ba", "1a", 0, 0, 0], ["Ba", "1b", 0, 0.5, 0.4913], ["Ba", "1c", 0.5, 0, 0.2619], ["Ba", "1d", 0.5, 0.5, 0.7906], ["In", "1a", 0, 0, 0.7067], ["In", "1b", 0, 0.5, 0.1938], ["In", "1c", 0.5, 0, 0.5698], ["Si", "1d", 0.5, 0.5, 0.0688]], "relaxed_in": "r²SCAN", "starting_structure": "a calculated one from the Alexandria database"}, "values": {"filled_shells": {"Ba 5p": {"electrons_per_atom": 6.0, "centre_eV": -14.2, "lower_mark_eV": -14.5, "upper_mark_eV": -14.0}, "In 5s": {"electrons_per_atom": 1.5, "centre_eV": -5.14, "lower_mark_eV": -7.0, "upper_mark_eV": -2.8}, "In 5p": {"electrons_per_atom": 2.8, "centre_eV": -1.47, "lower_mark_eV": -6.4, "upper_mark_eV": -0.4}, "Si 3p": {"electrons_per_atom": 3.7, "centre_eV": -1.4, "lower_mark_eV": -4.0, "upper_mark_eV": -0.5}}, "states_at_the_fermi_level_per_eV_per_atom": 0.24, "mean_states_per_eV_per_atom_in_ranges_from_the_fermi_level": {"−1.5 to 0 eV": 0.78, "−0.3 to 0 eV": 0.21, "0 to 0.3 eV": 0.74, "0 to 1.5 eV": 0.8}, "shares_at_the_fermi_level_percent": {"In 5p": 46, "Ba 5d": 42, "Si 3p": 4, "In 5s": 1, "the rest": 7}, "states_at_the_fermi_level_per_eV_per_atom_of_its_element": {"Ba 5d": 0.2, "In 5s": 0.009, "In 5p": 0.29, "Si 3p": 0.068}}, "ground_state": {"method": "r²SCAN", "program": "our DFT code", "energy_above_hull_meV_per_atom": 39, "magnetic_order": "antiferromagnetic"}, "notes_on_the_results": {"notes": ["Within 1.5 eV of the Fermi level the density of states, per eV and atom and averaged over about 0.1 eV, is highest (1.29) at −0.60 eV. It stays above half of that from −1.73 to −0.33 eV, which reaches beyond those 1.5 eV. Within 1.5 eV of the Fermi level it is lowest (0.18) at −0.10 eV.", "The remaining notes are on the crystal's structure and ground state.", "Only some starts reach its moments, and DFT often gives such a metal moments that the real one lacks, so this one's may not be real.", "In its magnetic order, a distortion shifts atoms by up to 0.01 Å, which is averaged out in the structure that is given."]}, "run_times": {"this_property": ["Our DFT code, r²SCAN single point with density of states, 2 runs (16 atoms, 96 k-points, 490-point k-mesh for the density of states, spin-polarised): 6.0 to 7.8 min each on 16 vCPUs (AMD EPYC).", "Of these, the runs added for the analysis of the shells (methods run: r²SCAN) used 95 vCPU-minutes.", "Of these, the runs added for the analysis of the Fermi level (methods run: r²SCAN) used 2.1 vCPU-hours.", "A calculation may also rest on runs that weren't added for it."]}}